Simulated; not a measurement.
{"formula": "YCu3Ti4O12", "space_group": "Im-3", "property": "relaxed structure and formation energy", "method": {"name": "r²SCAN+U (U = 1.4 eV on Ti)", "program": "dft", "known_error": "On oxides and halides with a U in our tests, it missed measured formation enthalpies by 0.03 eV per atom and volumes by 1% on average. Its competing phases and elements may have used any of our builds. Put on one zero, their energies agreed within 0.13 meV per atom in nine of ten, but about one magnetic run in fifty ended in another state."}, "notes": ["A learned potential took the relaxation's first steps, and DFT finished it. No distortion of lower symmetry was looked for, except any that an order of spins or orbitals brings, so the crystal may be unstable against one.", "The hull is built from a list of measured and predicted phases of these elements, in the same method. Most of those were relaxed by a learned potential and then loosely by DFT, which in a few left the potential's cell as it was.", "The energies of the metals with a U, and of O₂, F₂ and Cl₂, each have a shift that is fitted to measured formation enthalpies.", "The states at the Fermi level are averaged over about 0.1 eV.", "The formation energy is relative to hcp Y (ferromagnetic in r²SCAN, unlike the real metal; the moments lower that metal by about 40 meV per Y atom), fcc Cu, Ti's fitted energy and O₂'s fitted energy.", "Our list of phases has no other structure of this formula, so none was compared.", "The relaxed crystal is itself among the listed phases, one from the Materials Project.", "r²SCAN binds monovalent Cu in oxides too weakly against divalent Cu and the metal, by about 0.1 eV for each Cu atom in our test against measurement. So it makes Cu₂O unstable against CuO and Cu, though the real one is stable.", "r²SCAN+U can choose the wrong magnetic order, or give one to a crystal that really has none."], "caution": "Some of these results are doubtful; see the notes after them.", "structure": {"cell": {"a": 7.413}, "sites": [["Y", "2a", 0, 0, 0], ["Cu", "6b", 0, 0.5, 0.5], ["Ti", "8c", 0.25, 0.25, 0.25], ["O", "24g", 0, 0.1763, 0.2962]], "relaxed_in": "r²SCAN+U (U = 1.4 eV on Ti)", "before_relaxation": {"source": "a calculated one from the Materials Project", "space_group": "Im-3", "cell": {"a": 7.47}, "sites": [["Y", "2a", 0, 0, 0], ["Cu", "6b", 0, 0.5, 0.5], ["Ti", "8c", 0.25, 0.25, 0.25], ["O", "24g", 0, 0.1762, 0.2956]]}}, "values": {"formation_energy_eV_per_atom": -2.673, "energy_above_hull_meV_per_atom": 35, "band_gap_eV": 0.0, "states_at_fermi_level_per_eV_per_atom": 0.28, "unenhanced_sommerfeld_coefficient_mJ_per_K2_per_mol_of_atoms": 0.67, "density_g_per_cm3": 5.41, "volume_Å3_per_atom": 10.18, "magnetic_order": "ferromagnetic", "kind_of_order_is_decided_in_this_method": false, "net_moment_μB_per_formula_unit": 2.0, "dimensions_of_bonding": 3, "is_polar": false, "nearest_neighbours_Å": {"Ti–O": 1.96, "Cu–O": 2.0, "Y–O": 2.56}, "neighbours": {"Y": "12 O at 2.56 Å [YO₁₂ icosahedron]", "Cu": "8 O (4 at 2.00 and 4 at 2.84 Å) [CuO₄ square, angles 82 to 98°; 4 more O at 3.25 Å]", "Ti": "6 O at 1.96 Å [TiO₆ octahedron]", "O": "2 Ti at 1.96 Å, 2 Cu at 2.00 and 2.84 Å and 1 Y at 2.56 Å"}, "shortest_distances_of_other_pairs_Å": {"Y–Ti": 3.21, "Cu–Ti": 3.21, "Y–Cu": 3.71, "Cu–Cu": 3.71, "Ti–Ti": 3.71}, "lowest_mixture_of_other_formulas": [{"formula": "TiO2", "space_group": "I4_1/amd", "share_of_atoms": 0.45, "formation_energy_eV_per_atom": -3.301, "structure_is_from": "the Materials Project"}, {"formula": "Y2Ti2O7", "space_group": "Fd-3m", "share_of_atoms": 0.275, "formation_energy_eV_per_atom": -3.677, "structure_is_from": "the Materials Project"}, {"formula": "CuO", "space_group": "C2/c", "share_of_atoms": 0.25, "formation_energy_eV_per_atom": -0.845, "structure_is_from": "the Materials Project"}, {"formula": "Cu", "share_of_atoms": 0.025}], "energy_above_that_mixture_meV_per_atom": 35}, "notes_on_the_results": {"notes": ["Through its 12 O, Y shares faces with 8 Ti, edges with 6 Cu, and corners with 12 Cu. Through its 8 O, Cu shares edges with 2 Y, 4 Cu and 8 Ti, and corners with 4 Y. Through its 6 O, Ti shares faces with 2 Y, edges with 6 Cu, and corners with 6 Ti (Ti–O–Ti 142°).", "The TiO₂ in the mixture lies 8 meV per atom below its usual form, which is in space group P4_2/mnm (COD 9001681).", "The magnetic order is undecided, since the lowest states are too close to rank with confidence.", "Occupations of the d shells' natural orbitals, out of 1 for each spin, with U = 1.4 eV on Ti: Ti, 0.29 × 2, 0.18, 0.17 × 2 in both spins.", "Its Fermi level lies about 0.3 eV above a gap of about 0.7 eV, with 1 electron between them for every 20 atoms.", "The crystal comes out as a metal with its U, which suits insulators: a U favours moments, and an order of charges or orbitals that would open a gap can be missed."]}, "run_times": {"relaxation_and_ground_state": ["r²SCAN+U single point, 5 runs (20 atoms): from 10 s (5×5×5 k-mesh, light settings) to 23 s (6×6×6 k-mesh, spin-polarised, light settings) on 4 vCPUs (Intel Xeon), summing to 81 s.", "r²SCAN+U single point, 10 runs (spin-polarised): from 7 s (20 atoms, 5×5×5 k-mesh, light settings) to 2.0 min (80 atoms, 64 k-points, light settings) on 16 vCPUs, summing to 5.3 min.", "r²SCAN+U relaxation (20 atoms, 6×6×6 k-mesh, spin-polarised, 5 steps): 12 s on 16 vCPUs (Intel Xeon).", "r²SCAN+U single point with band energies, 2 runs (20 atoms, 8×8×8 k-mesh, spin-polarised): 6 s (bands at 2 k-points) and 21 s (bands at 64 k-points) on 16 vCPUs.", "Together these used 1.7 vCPU-hours."]}}